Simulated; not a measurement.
{"formula": "PbVO2(SeO3)F", "space_group": "Pbca", "property": "relaxed structure and ground state", "method": {"name": "LAK", "program": "VASP 6.6.1", "in_general": "The crystal is relaxed with density functional theory in VASP, a plane-wave PAW code, using LAK, a meta-GGA functional, with spin. DFT starts from a learned potential's guess (PET-MAD or PET-OMat) where that lies near the starting structure, and from the starting structure too where the guess goes far. A few collinear magnetic orders are tried wherever a moment survives, and the relaxation keeps the starting symmetry unless such an order lowers it. All this is at 0 K, for perfectly ordered crystals, without zero-point energy, spin–orbit coupling, a Hubbard U or long-range dispersion forces. VASP gives the energies, forces and stresses, and our own optimiser moves the atoms and the cell, with the stress corrected for the finite cutoff.", "caveats": ["Spin–orbit coupling, which is left out, may narrow this gap. In our tests on 186 insulators with lead, pooled over methods from PBE and r²SCAN to hybrids and G₀W₀, it took 0.3 eV off the gap in the median, and up to 1.4."]}, "structure": {"cell": {"a": 8.214, "b": 13.086, "c": 9.942}, "sites": [["Pb", "8c", 0.143, 0.1754, 0.2361], ["V", "8c", 0.0821, 0.5969, 0.947], ["Se", "8c", 0.1726, 0.588, 0.5507], ["O", "8c", 0.0453, 0.0154, 0.3726], ["O", "8c", 0.1325, 0.6084, 0.3877], ["O", "8c", 0.1403, 0.1507, 0.5667], ["O", "8c", 0.1739, 0.6676, 0.8363], ["O", "8c", 0.2304, 0.0407, 0.052], ["F", "8c", 0.0973, 0.7002, 0.0978]], "relaxed_in": "LAK", "starting_structure": "a measured one from the Crystallography Open Database", "before_relaxation": {"space_group": "Pbca", "cell": {"a": 8.147, "b": 13.026, "c": 9.812}, "sites": [["Pb", "8c", 0.142, 0.1733, 0.2343], ["V", "8c", 0.0827, 0.5972, 0.9502], ["Se", "8c", 0.1724, 0.5891, 0.55], ["O", "8c", 0.0449, 0.0155, 0.3717], ["O", "8c", 0.1336, 0.6076, 0.3845], ["O", "8c", 0.1411, 0.152, 0.5681], ["O", "8c", 0.1766, 0.6664, 0.8364], ["O", "8c", 0.2279, 0.04, 0.054], ["F", "8c", 0.0977, 0.7014, 0.0997]]}}, "values": {"volume_Å3_per_atom": 14.84, "density_g_per_cm3": 5.42, "formation_energy_eV_per_atom": -1.937, "band_gap_eV": 3.16, "least_direct_gap_eV": 3.16, "magnetic_order": "none"}, "measured": ["Measured at an unlisted temperature: a = 8.147 Å, b = 13.026 Å and c = 9.812 Å (Cao et al., Inorganic Chemistry, 2014; COD 4340647). The relaxed volume is 2.6% larger. In the measured cell, the relaxed fractional coordinates put every atom within 0.04 Å of its measured place."], "notes_on_the_results": {"notes": ["Relaxed PbVO₂(SeO₃)F: space group Pbca, 72 atoms in the primitive cell, 14.84 Å³ per atom, 5.42 g/cm³", "Neighbours: Pb has 6 O at 2.54 to 2.83 Å and 2 F at 2.56 and 2.59 Å [2 more O at 3.30 to 3.39 Å]. V has 5 O (2 at 1.62 to 1.67, 2 at 1.96 to 2.00 and 1 at 2.33 Å, the nearest two 107° apart) and 1 F at 2.02 Å [VO₅F octahedron, uneven bonds, angles 76 to 107°]. Se has 3 O (1 at 1.68 and 2 at 1.75 Å) [SeO₃ trigonal pyramid]. O1 has 2 V at 1.67 and 2.33 Å (98° apart) and 1 Pb at 2.62 Å. O2 has 1 Se at 1.68 Å and 2 Pb at 2.54 and 2.72 Å. O3 and O5 have 1 Se at 1.75 Å, 1 V at 1.96 to 2.00 Å (Se–O–V 124 to 130°) and 1 Pb at 2.64 to 2.83 Å. O4 has 1 V at 1.62 Å and 1 Pb at 2.73 Å (V–O–Pb 159°). F has 1 V at 2.02 Å and 2 Pb at 2.56 and 2.59 Å. The shortest V–V distance is 3.06 Å and Pb–V 3.80 Å.", "Formation energy: −1.937 eV per atom, from fcc Pb (space group Fm-3m), bcc V (space group Im-3m, antiferromagnetic in LAK, unlike the real metal), trigonal Se (space group P3_121), O₂ molecules and F₂ molecules.", "Magnetism: no moments survive from a start with parallel spins.", "Band gap (LAK): 3.16 eV, direct, at Γ. Spin–orbit coupling, which is left out, may narrow this gap. In our tests on 186 insulators with lead, pooled over methods from PBE and r²SCAN to hybrids and G₀W₀, it took 0.3 eV off the gap in the median, and up to 1.4."]}, "run_times": {"this_calculation": ["The learned potential PET-OMat, first guess at the structure, which DFT may not use (72 atoms): 13 s on 4 vCPUs (Intel Xeon).", "VASP, LAK single point (72 atoms, 8 k-points, spin-polarised, light settings): 51 min on 16 vCPUs (AMD EPYC).", "The learned potential PET-OMat, finite-difference Hessian to precondition DFT's relaxation, 2 runs (72 atoms): 16 to 20 s each on 4 vCPUs (AMD EPYC).", "VASP, LAK relaxation (72 atoms, 8 k-points, 7 steps): 3.0 h on 16 vCPUs (AMD EPYC).", "VASP, LAK relaxation (72 atoms, 24 k-points, 3 steps): 64 min on 32 vCPUs (Intel Xeon).", "VASP, LAK single point with band energies (72 atoms, 12 k-points, bands at 51 k-points): 3.2 h on 16 vCPUs (Intel Xeon).", "Together these used 146 vCPU-hours."]}}